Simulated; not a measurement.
{"formula": "Mg2NbRh4In", "space_group": "P4/mmm", "property": "optical response and colour of a metal", "method": {"name": "r²SCAN", "program": "dft", "known_error": "In our tests on 21 metals, its reflectance near 633 nm missed the measured one by 4 percentage points in the median, but by 19 to 28 in copper, TiN and AuAl₂, and in an earlier test by 38 in VN."}, "notes": ["The spectrum is that of independent particles, without local fields or spin–orbit coupling. The free electrons' damping isn't calculated, but taken as 0.1 eV. The transitions between bands are smeared by 0.1 eV, and their lifetimes, which would smooth peaks and dips, are left out.", "A reflectance is a flat surface's at normal incidence, and the colour is that of its mirror reflection in daylight. They and ε are means over polarisations. The film is free-standing and has that mean ε, and the sunlight is AM1.5G. The sphere is far smaller than the wavelength, and a value for a range is a mean over photon energy.", "The lowest plasmon is taken as the first energy at which ε₁ rises through zero with an ε₂ under 2, or under 5 if that zero is sharp. The strongest peak of energy loss can lie far higher. Over 8 eV ε₁ often grazes zero, so the plasmon can be many eV wide, and another zero could have counted. Its energy hasn't been tested against measurement."], "structure": {"cell": {"a": 4.378, "c": 6.426}, "sites": [["Mg", "1a", 0, 0, 0], ["Mg", "1d", 0.5, 0.5, 0.5], ["Nb", "1b", 0, 0, 0.5], ["Rh", "4i", 0, 0.5, 0.2593], ["In", "1c", 0.5, 0.5, 0]], "relaxed_in": "r²SCAN", "starting_structure": "a guess, made by putting other elements into another crystal's structure, and relaxing or resizing it with learned potentials"}, "values": {"unscreened_plasma_energy_of_free_electrons_eV": 3.43, "least_unscreened_plasma_energy_over_polarisations_eV": 3.14, "polarisation_of_plasmon_and_onset": "along c", "lowest_plasmon_eV": 14.87, "interband_onset_eV": null, "reflectance_percent": {"450 nm": 53, "550 nm": 54, "633 nm": 55, "650 nm": 55}, "permittivity_at_633_nm": {"ε1": 6.2, "ε2": 26}, "interband_ε2": {"0.5 eV": 42, "0.75 eV": 31, "1 eV": 29, "1.25 eV": 25, "1.5 eV": 22, "2 eV": 25, "3 eV": 18, "5 eV": 10}, "colour_CIELAB": {"L*": 79, "a*": 0, "b*": 1, "C*": 1}, "sunlight_absorbed_by_an_opaque_piece_percent": 45, "daylight_through_a_10_nm_film_percent": 18, "width_of_hyperbolic_range_eV": 0.0, "absorption_of_a_small_sphere_in_water_um2_per_um3": {"400 to 700 nm": 11, "700 to 1350 nm": 4.6}, "mean_interband_ε2_from_800_to_2500_nm": 28}, "ground_state": {"method": "r²SCAN", "program": "dft", "energy_above_hull_meV_per_atom": 0, "magnetic_order": "none"}, "notes_on_the_results": {"notes": ["The free electrons' plasma energy is 3.43 eV (3.1 across c and 3.9 along c). The plasmon is given for light polarised along c, where the crystal conducts best. That polarisation's ε₁ first rises through zero at 1.05 eV, but with an ε₂ of 23 that is too damped to count as a plasmon. The lowest zero that is sharp, or has little loss, is the plasmon at 14.87 eV.", "Up to 8 eV, the mean ε₂ of the transitions between bands has a local peak of 27 at 1.8 eV. For light polarised along c, the ε₂ of the transitions between bands is already over 1 at 0.3 eV, the lowest energy that is looked at, so no onset is given. A clear window, in which it stays under 1 just above the plasmon, is looked for only where the plasmon lies under 5 eV.", "At 633 nm, depending on the polarisation, it reflects 56% across c and 53% along c, a contrast of 4 points by the unrounded values.", "The absorption of a small sphere of it in water has no strong, clear peak between 0.5 and 5 eV, but rises to 52 μm² per μm³ by 5 eV. The sphere's plasmon needs ε₁ near −3.5 and a small ε₂.", "From 0.46 eV to 1.05 eV, ε₁ is negative for one polarisation and positive for another, and that is the widest of several such stretches. But to count as hyperbolic it has to be larger in size than ε₂ in both, and no such range is 0.05 eV wide. Within that stretch it comes nearest at 0.77 eV, where ε is 16 + 35i across c and −19 + 28i along c."]}, "run_times": {"this_property": ["r²SCAN single point with independent-particle optics (8 atoms, 490 k-points, 63 empty bands): 30 min on 4 vCPUs (AMD EPYC)."]}}